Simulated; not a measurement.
{"formula": "CoTa2F12", "space_group": "P-1", "property": "lattice thermal conductivity", "of": {"temperature_K": 300}, "method": {"name": "the phonons' Boltzmann equation with three-phonon, four-phonon and isotope scattering but none by spins, and wave-like tunnelling between branches, on forces from r²SCAN+U+rVV10", "program": "The DFT code, phono3py 4.13 and FourPhonon 1.3, with our own scripts for the force constants", "known_error": "Our test against measurement left out runs that failed such a check."}, "notes": ["The crystal is taken as perfectly ordered, and any mixing of its elements on one kind of site, as in a solid solution, would usually lower the conductivity, and greatly if their masses differ widely.", "The forces are those of the ferromagnetic state that was calculated, at 0 K. Heat that the spins carry is left out, and so is their scattering of phonons. That scattering would lower the lattice's part, above all where the spins are disordered. In our test at 300 K, MnF₂, MnO and MnTe, and NiO and Fe₂O₃ with a U, came out at 0.7 to 1.4 times their measured conductivities, but Cr₂O₃ at 3.4 times.", "An element's sites are numbered in the order in which the structure lists them.", "Wavevectors q are in the reciprocal axes of the conventional cell.", "The values leave out spin–orbit coupling.", "The remaining notes are on the crystal's structure and ground state.", "In our tests on five chlorides and bromides, the gap in r²SCAN with a U was up to 1.5 eV too narrow. We have tested no fluoride, whose gap may be several eV too narrow.", "r²SCAN+U+rVV10 can choose the wrong magnetic order, or give one to a crystal that really has none."], "caution": "Some of these results are doubtful; see the notes after them.", "structure": {"cell": {"a": 4.928, "b": 5.356, "c": 8.701, "alpha": 74.64, "beta": 90.34, "gamma": 63.88}, "sites": [["Co", "1a", 0, 0, 0], ["Ta", "2i", 0.2627, 0.5161, 0.7289], ["F", "2i", 0.0299, 0.263, 0.4502], ["F", "2i", 0.0078, 0.7377, 0.8673], ["F", "2i", 0.0664, 0.2644, 0.8028], ["F", "2i", 0.4536, 0.7413, 0.0673], ["F", "2i", 0.4541, 0.7503, 0.7096], ["F", "2i", 0.463, 0.7359, 0.3708]], "relaxed_in": "r²SCAN+U+rVV10 (U = 2.3 eV on Co)", "starting_structure": "a guess, made by putting other elements into another crystal's structure, and relaxing or resizing it with learned potentials"}, "values": {"conductivity_W_per_m_K": null}, "ground_state": {"method": "r²SCAN+U+rVV10", "program": "dft", "energy_above_hull_meV_per_atom": 0, "magnetic_order": "ferromagnetic", "kind_of_order_is_decided_in_this_method": false}, "notes_on_the_results": {"notes": ["Those differ slightly, which adds to the error of any difference between the runs, and can by itself fail a check.", "The conductivity isn't settled, since much of the heat would pass by tunnelling between modes, which this method overestimates in a crystal of weakly bound layers, chains or molecules.", "The solution itself came to 1.20 W/(m K), as a mean over directions. That and the figures below may be far off, and count as no values. The force constants were fitted to the forces in 142 randomly displaced supercells, with Born charges found by perturbation theory with PBEsol+U, on the crystal as relaxed in that, with a U of 3.32 eV on Co.", "By direction, the solution came to 1.23 W/(m K) along a, 1.44 along b and 0.93 along c, and its principal values are 0.88, 1.24 and 1.47. The lowest lies 12° from the normal to a and b. The lowest isn't settled, since much of it is tunnelling between modes, which this method overestimates across weakly bound layers or chains.", "The heat capacity is 2.58 MJ/(m³ K). In displacements as large as classical thermal motion's, the cubic forces are 18% of the harmonic ones. The strongest bonds set that figure, which says little of a loosely held atom. Over all the modes, most of which carry little heat, the phonons' widths are on average 5.8% of their frequencies, and would be 3.4% without four-phonon scattering. Four-phonon collisions make 25% of the scattering of those that carry the heat.", "Half of the heat is carried by phonons below 39 cm⁻¹, and nine tenths below 253, in a spectrum that reaches 737 and whose widest gap runs from 355 to 468. Half is carried by free paths of over 6.1 nm, in modes that hold 1.4% of the heat capacity. Half is carried by phonons that are faster than 1.6 km/s, and half by those that live longer than 3.9 ps. These medians follow whichever modes still carry the heat, so more scattering can raise them.", "By frequency, in steps of 100 cm⁻¹ from zero, the shares of the heat are 77, 8, 7, 1, 0 and 4%, with 2% above 600. By branch, counted from the lowest at each wavevector, the first 6 carry 23, 27, 21, 2, 2 and 2%, and the other 39 together 23%.", "These are the 8 modes with the largest shares of the heat on this mesh of 495 wavevectors, each with its number of equivalent wavevectors, its frequency, speed and lifetime, and their joint share: branch 3 at q = (0, 1/9, 0), ×2, 26 cm⁻¹, 3.1 km/s, 15 ps, 2.5%; branch 3 at q = (1/11, 1/9, 0), ×2, 25 cm⁻¹, 3.1 km/s, 13 ps, 2.3%; branch 2 at q = (1/11, 1/9, 0), ×2, 15 cm⁻¹, 2.1 km/s, 27 ps, 2.1%; branch 2 at q = (1/11, 0, 0), ×2, 13 cm⁻¹, 2.1 km/s, 25 ps, 1.9%; branch 3 at q = (1/11, 0, 0), ×2, 20 cm⁻¹, 2.8 km/s, 14 ps, 1.8%; branch 2 at q = (0, 1/9, 0), ×2, 16 cm⁻¹, 2.0 km/s, 23 ps, 1.6%; branch 1 at q = (0, 1/9, 0), ×2, 15 cm⁻¹, 1.9 km/s, 22 ps, 1.4%; branch 1 at q = (1/11, 0, 0), ×2, 11 cm⁻¹, 1.9 km/s, 24 ps, 1.3%. The modes nearest Γ also stand for the longer waves that the mesh misses, so their shares, and those of the lowest frequencies, depend on the mesh. The four-phonon rates are sampled at random, so the lifetime and share of a mode that is scattered mostly that way can be far off.", "It would be 30% higher without four-phonon scattering, the same with one isotope of each element, and the same by relaxation times, which treat every collision as resisting the flow. Tunnelling between modes gives 30% of it, or 0.36 W/(m K), which is left out of the shares of the heat above. Our own correction for the longest sound waves, which phono3py's mesh samples poorly, gives 9% of the conductivity. In grains of 100 nm, whose walls scatter every phonon, it is 1.10 W/(m K), or 92% as much. That includes 0.36 W/(m K) of tunnelling, which was calculated again with the walls' scattering added to the modes' widths. Of the heat in those grains, tunnelling aside, half is carried below 43 cm⁻¹ and nine tenths below 269, and the lowest three branches carry 67%. Tunnelling isn't calculated again for the mean values without four-phonon scattering and with one isotope of each element, but is held at 0.36 W/(m K).", "By the fitted force constants, the lowest optical mode at Γ is 65 cm⁻¹, with 57% of its kinetic energy on Ta and 43% on F (17% on F5 and 10% on F2); and the lowest mode of the waves that double the cell, at q = (0, 0, 1/2), is 27 cm⁻¹, with 54% of its kinetic energy on Ta, 35% on F and 11% on Co. Under 40 cm⁻¹ the fit can be off by tens of cm⁻¹, and can hide a weak instability. A mode can be low because its atoms are heavy, so these shares needn't show which atom is held most loosely.", "At 300 K its phonons are strongly damped. Heat then also shifts their frequencies, which is left out, and can change the value by a third or more.", "A separate calculation of its harmonic spectrum, by frozen waves, found no imaginary mode at its own wavevectors.", "The remaining notes are on the crystal's structure and ground state.", "The magnetic order is undecided, since the lowest states are too close to rank with confidence."]}, "run_times": {"this_property": ["Drawing of randomly displaced supercells: 3 s on 4 vCPUs (AMD EPYC).", "r²SCAN+U+rVV10 single point, 145 runs (spin-polarised): from 18 s (45 atoms, 6 k-points) to 3.9 min (75 atoms, 2×2×2 k-mesh) on 16 vCPUs (AMD EPYC), summing to 1.9 h.", "r²SCAN+U+rVV10 single point (75 atoms, 4 k-points, spin-polarised): 5.9 min on 16 vCPUs (AMD EPYC).", "PBEsol+U single point, 4 runs (15 atoms, spin-polarised): from 10 s to 14 s (both of those: 24 k-points, light settings) on 4 vCPUs, summing to 51 s.", "PBEsol+U search for the lowest filling of the orbitals, 2 runs (15 atoms, spin-polarised, light settings): 11 s (12 k-points) and 42 s (18 k-points) on 4 vCPUs.", "PBEsol+U relaxation, 3 runs (15 atoms, spin-polarised): from 11 s (48 k-points, 2 steps) to 30 s (60 k-points, 12 steps) on 16 vCPUs (AMD EPYC), summing to 62 s.", "PBEsol+U single point with band energies, 2 runs (15 atoms, 168 k-points, spin-polarised): 17 s (bands at 22 k-points) and 23 s (bands at 133 k-points) on 16 vCPUs (AMD EPYC).", "PBEsol+U DFPT permittivity and Born charges with their ground state (15 atoms, 48 k-points, further k-points of its own for the field's response, spin-polarised): 2.2 min on 16 vCPUs (AMD EPYC).", "phono3py and FourPhonon, phonon Boltzmann transport with three-phonon scattering and randomly sampled four-phonon processes, after a fit of force constants to given forces (15 atoms, 495 three-phonon q-points): 12 min on 16 vCPUs (AMD EPYC).", "Together these used 36 vCPU-hours."]}}